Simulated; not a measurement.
{"formula": "Ag3Pd3IrO8", "space_group": "C2/m", "property": "altermagnetism and spin splitting", "method": {"name": "r²SCAN", "program": "dft", "known_error": "Its classing of a given order agreed with a second analysis for all 137 antiferromagnets in our tests, so it is as sure as the calculated order and structure."}, "notes": ["These values belong to the calculated collinear order, which may well not be the real one, and another order would have others.", "The values leave out spin–orbit coupling.", "The remaining notes are on the crystal's structure and ground state.", "Without a U, r²SCAN can turn an insulating oxide or halide with moments into a metal.", "The magnetic orders were compared without spin–orbit coupling, which is strong on Ir, and can change which is lowest.", "r²SCAN can give a metal moments that are too large, or that the real one lacks, and can choose the wrong order."], "caution": "The crystal's structure or ground state is in some doubt; see the notes after the results.", "values": {"is_altermagnet": false, "largest_spin_moment_within_a_sphere_μB": 0.52}, "structure": {"cell": {"a": 12.416, "b": 6.068, "c": 6.153, "beta": 117.35}, "sites": [["Ag", "2a", 0, 0, 0], ["Ag", "4f", 0.25, 0.25, 0.5], ["Pd", "2d", 0, 0.5, 0.5], ["Pd", "4e", 0.25, 0.25, 0], ["Ir", "2c", 0, 0, 0.5], ["O", "4i", 0.1466, 0, 0.8069], ["O", "4i", 0.3251, 0, 0.237], ["O", "8j", 0.0561, 0.2459, 0.3638]], "relaxed_in": "r²SCAN", "starting_structure": "a calculated one from the Alexandria database"}, "ground_state": {"method": "r²SCAN", "program": "dft", "energy_above_hull_meV_per_atom": 76, "magnetic_order": "antiferromagnetic"}, "notes_on_the_results": {"notes": ["In the calculated order, spins are opposed in all of the Ir–Ir pairs at 6.07 Å and in all at 6.15 Å. The real crystal's pattern can be another.", "It isn't an altermagnet, since a translation takes one spin's atoms to the other's, which makes the two spins' bands the same at every k-point. None of the orders that were searched is one.", "The remaining notes are on the crystal's structure and ground state.", "In its magnetic order, a distortion strains the crystal by up to 0.2%, which is averaged out in the structure that is given.", "Spin–orbit coupling takes the ground state's largest spin moment from 0.52 to 0.35 μB."]}}